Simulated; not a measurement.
{"formula": "GaS", "space_group": "C2/m", "property": "orbital make-up of the electronic states", "method": {"name": "r²SCAN+rVV10, with Löwdin's projections of the states", "program": "our DFT code", "known_error": "In our tests on 61 crystals, our DFT code and VASP agreed within 0.05 eV on a centre and 1 point on a share nine times in ten, but another choice of orbitals often changes a share by 10 to 60% of itself, and typically moves a centre by 0.1 eV, or by 0.3 for an early metal's d and 0.7 for a metal's p."}, "notes": ["Our DFT code projects the states on free atoms' orbitals, made orthogonal by Löwdin's method, and our own script averages over energy, so counts and shares are approximate.", "A shell's centre is the mean energy of the middle 80% of its filled states, over all its element's atoms, and its marks are the means around their 10% and 90% points. Its count includes its share of the bonds, so a formally empty shell has one too.", "Energies are from the valence-band top, and states are counted down to −17 eV. A shell may have gaps between its marks, so its centre is a mean and needn't be a level. Weight in a distant band can pull a mark far out, and the centre too.", "The shares of the highest filled and the lowest empty state are means over any states that are degenerate with them. Those within 0.3 eV can differ, since a flatter band nearby can outweigh that state.", "The rest of the states lies in shells that aren't named, such as most elements' outer s, or in no orbital, as between the atoms.", "The remaining notes are on the crystal's structure and ground state.", "The gap in r²SCAN+rVV10 is typically 20 to 30% too narrow, by our tests."], "values": {"filled_shells": {"Ga 4s": {"electrons_per_atom": 1.0, "centre_eV": -6.58, "lower_mark_eV": -12.8, "upper_mark_eV": -2.0}, "Ga 4p": {"electrons_per_atom": 1.8, "centre_eV": null, "lower_mark_eV": null, "upper_mark_eV": -0.9}, "S 3p": {"electrons_per_atom": 4.5, "centre_eV": -3.18, "lower_mark_eV": -6.3, "upper_mark_eV": -1.2}}, "shares_within_0.3_eV_of_the_valence_band_top_percent": {"S 3p": 63, "Ga 4p": 24, "Ga 4s": 10, "the rest": 3}, "shares_within_0.3_eV_of_the_conduction_band_bottom_percent": {"Ga 4p": 40, "Ga 4s": 21, "S 3p": 19, "the rest": 20}, "shares_of_the_highest_filled_state_percent": {"S 3p": 64, "Ga 4p": 23, "Ga 4s": 11, "the rest": 3}, "shares_of_the_lowest_empty_state_percent": {"Ga 4s": 30, "Ga 4p": 29, "S 3p": 11, "the rest": 30}}, "structure": {"cell": {"a": 16.001, "b": 3.58, "c": 9.395, "beta": 103.98}, "sites": [["Ga", "4i", 0.0686, 0, 0.0905], ["Ga", "4i", 0.2503, 0, 0.7007], ["Ga", "4i", 0.3631, 0, 0.5715], ["S", "4i", 0.0473, 0, 0.3321], ["S", "4i", 0.3448, 0, 0.3185], ["S", "4i", 0.3417, 0, 0.936]], "relaxed_in": "r²SCAN+rVV10", "starting_structure": "a calculated one from the Alexandria database"}, "ground_state": {"method": "r²SCAN+rVV10", "program": "our DFT code", "energy_above_hull_meV_per_atom": 36, "magnetic_order": "none"}, "notes_on_the_results": {"notes": ["Part of Ga 4p lies far down, among the s bands, which pull its lower mark down to −13.3 eV, and can pull its centre too, which comes out at −5.06 eV, so neither is given as a value.", "The remaining notes are on the crystal's structure and ground state.", "The crystal lies 36 meV per atom above another structure of this formula, a measured one (COD 9008966) in space group P6_3/mmc."]}, "run_times": {"this_property": ["Our DFT code, r²SCAN+rVV10 single point with density of states (12 atoms, 147 k-points, 1,536-point k-mesh for the density of states): 41 s on 16 vCPUs (AMD EPYC)."]}}